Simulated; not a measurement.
{"formula": "TiNb4Zn", "space_group": "P4/mmm", "property": "electric field gradients and quadrupole couplings", "method": {"name": "r²SCAN", "program": "dft", "known_error": "In our tests on 74 crystals, 83 quadrupole couplings of various elements lay typically 10% from the measured ones, and within 25% four times in five, though small ones can be far off."}, "notes": ["The gradients are for atoms at rest. Vzz is the tensor's principal value of largest size. A coupling is the size of eQVzz/h, for the isotope's tabulated quadrupole moment Q (Stone, IAEA, INDC(NDS)-0833, 2021). A site's number counts its element's sites in the structure's order."], "caution": "Some of these results are doubtful; see the notes after them.", "values": {"sites": {"Ti": {"Vzz_1e21_V_per_m2": 0.4, "asymmetry": 0.0, "isotope": "49Ti", "quadrupole_coupling_size_MHz": 2.4, "highest_NQR_line_MHz": 0.513}, "Nb1": {"Vzz_1e21_V_per_m2": 6.34, "asymmetry": 0.0, "Vzz_axis": "along c (along its bonds to Nb and Ti)", "isotope": "93Nb", "quadrupole_coupling_size_MHz": 49.1, "highest_NQR_line_MHz": 8.18}, "Nb2": {"Vzz_1e21_V_per_m2": 2.62, "asymmetry": 0.0, "Vzz_axis": "along c (towards a neighbouring Zn)", "isotope": "93Nb", "quadrupole_coupling_size_MHz": 20.3, "highest_NQR_line_MHz": 3.39}, "Zn": {"Vzz_1e21_V_per_m2": -1.65, "asymmetry": 0.0, "isotope": "67Zn", "quadrupole_coupling_size_MHz": 4.86, "highest_NQR_line_MHz": 1.46}}}, "structure": {"cell": {"a": 3.383, "c": 9.024}, "sites": [["Ti", "1a", 0, 0, 0], ["Nb", "2g", 0, 0, 0.339], ["Nb", "2h", 0.5, 0.5, 0.1757], ["Zn", "1d", 0.5, 0.5, 0.5]], "relaxed_in": "r²SCAN", "starting_structure": "a calculated one from the Alexandria database"}, "ground_state": {"method": "r²SCAN", "program": "dft", "energy_above_hull_meV_per_atom": 100, "magnetic_order": "none"}, "notes_on_the_results": {"notes": ["By Löwdin's projections, Nb1's d orbitals hold 4.58 electrons, and dxy + dx²−y² − (dxz + dyz)/2 − dz² is −0.01, with z along the axis of Vzz; Nb2's d orbitals hold 4.47 electrons, and dxy + dx²−y² − (dxz + dyz)/2 − dz² is +0.02, with z along the axis of Vzz. These counts move charge from anions to cations, so they compare only between sites with like neighbours, and to about 0.03 electron. A positive imbalance makes Vzz more positive, but uneven p orbitals, which aren't counted, often outweigh it.", "At Ti and Zn, a coarser mesh of k-points may change the gradient by up to a quarter, or by 0.04 × 10²¹ V/m² where it is small."]}, "run_times": {"this_property": ["r²SCAN single point with electric field gradients (6 atoms, 3,888 k-points): 18 s on 16 vCPUs (Intel Xeon).", "r²SCAN single point with electric field gradients (6 atoms, 1,690 k-points): 37 s on 4 vCPUs (Intel Xeon).", "r²SCAN single point (6 atoms, 864 k-points): 23 s on 4 vCPUs (Intel Xeon).", "Together these used 8.8 vCPU-minutes."]}}